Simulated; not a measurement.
{"formula": "Y4PdPSe2", "space_group": "P2/m", "property": "plasma frequency and Fermi velocity", "method": {"name": "r²SCAN", "program": "The DFT code and BoltzTraP2 26.3.1", "known_error": "In our tests on 28 metals, its plasma frequencies missed the measured ones by 13% in the median and were mostly too high, most of all in the magnets Fe and FeSn, at 1.7 and 2.6 times the measured."}, "notes": ["BoltzTraP2 interpolated the bands from 2194 irreducible k-points. The sums over the Fermi surface are at 300 K, without spin–orbit coupling. The plasma frequency is Drude's, unscreened. All electrons are taken to have one mean free path λ, which isn't calculated. Correlations that make electrons heavier are left out."], "values": {"plasma_frequency_eV": 2.6, "rms_fermi_velocity_1e5_m_per_s": 3.42, "resistivity_times_mean_free_path_1e-16_ohm_m2": 26.0, "lowest_plasma_frequency_eV": 1.97, "highest_plasma_frequency_eV": 2.88, "resistivity_times_mean_free_path_along_best_axis_1e-16_ohm_m2": 21.3, "resistivity_times_mean_free_path_along_worst_axis_1e-16_ohm_m2": 43.3}, "structure": {"cell": {"a": 7.052, "b": 4.028, "c": 7.108, "beta": 108.93}, "sites": [["Y", "2m", 0.2603, 0, 0.7661], ["Y", "2n", 0.2482, 0.5, 0.2361], ["Pd", "1a", 0, 0, 0], ["P", "1e", 0.5, 0.5, 0], ["Se", "1f", 0, 0.5, 0.5], ["Se", "1g", 0.5, 0, 0.5]], "relaxed_in": "r²SCAN", "starting_structure": "a calculated one from the Alexandria database"}, "ground_state": {"method": "r²SCAN", "program": "dft", "energy_above_hull_meV_per_atom": 78, "magnetic_order": "none"}, "notes_on_the_results": {"notes": ["The plasma frequency is 2.88 eV along b, 2.85 along [101] and 1.97 along [10−1], with a root mean square of 2.60. On their own k-mesh, these sums have 0.53 states per eV and atom at the Fermi level.", "The resistivity times λ is 21.3 × 10⁻¹⁶ Ω m² along [101], 22.1 along b and 43.3 along [10−1], with a harmonic mean of 26.0."]}, "run_times": {"this_property": ["r²SCAN single point with band energies, 8 runs (8 atoms, 240 k-points): from 12 s (bands at 320 k-points) to 30 s (bands at 1,097 k-points) on 16 vCPUs, summing to 2.6 min.", "BoltzTraP2, band interpolation and Boltzmann transport, 4 runs (8 atoms, 4 bands): from 2 s (113 irreducible k-points) to 18 s (2,194 irreducible k-points) on 4 vCPUs (Intel Xeon), summing to 26 s.", "Together these used 43 vCPU-minutes."]}}